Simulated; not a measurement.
{"formula": "Ni2MnGe", "space_group": "Fm-3m", "property": "surface energy and work function", "of": {"face": "(1 1 1)", "terminations": ["Mn, with Ni at 0.83 Å beneath it as cut", "Ni, with Ge at 0.83 Å beneath it as cut"]}, "method": {"name": "r²SCAN on a slab", "program": "dft", "known_error": "In our r²SCAN tests on four faces of Fe and Ni, work functions were 0.25 to 1.0 eV too low, and Fe's mean surface energy matched measurement; other magnets' are untested."}, "notes": ["The slab was started in the crystal's magnetic order, and no other was tried at the face.", "The surface stress is rough: in our test on one face of a metal, it went from 0.8 to 1.9 N/m with the mesh and the thickness.", "The moments are sizes, for each element's outermost atoms, however deep those lie. Each is within a sphere whose radius is about 0.4 of its atom's shortest bond, so a change in that bond at the face changes the value by that alone.", "The cut breaks 27.8 Ni–Mn (2.50 Å), 20.8 Mn–Ge (2.88 Å), 20.8 Ni–Ni (2.88 Å) and 13.9 Ni–Ge (2.50 Å) bonds per nm², for the two new faces together.", "The slab's two sides differ, so its energy and stress are their means, and any pair of numbers is in the order of the terminations.", "The slab is bare and stoichiometric. A learned potential (PET-OMat) chose its cut and starting positions, from which r²SCAN relaxed it, with its middle held. A reconstruction may have been missed, and no other thickness was tried.", "The remaining notes are on the crystal's structure and ground state.", "r²SCAN can give a metal moments that are too large, or that the real one lacks, and can choose the wrong order."], "structure": {"cell": {"a": 5.767}, "sites": [["Ni", "8c", 0.25, 0.25, 0.25], ["Mn", "4a", 0, 0, 0], ["Ge", "4b", 0.5, 0.5, 0.5]], "relaxed_in": "r²SCAN", "starting_structure": "a calculated one from the Materials Project", "slab": {"atoms": 16, "thickness_A": 13.3, "surface_cell": {"a": 4.08, "b": 4.08, "gamma": 120.0}}}, "values": {"mean_surface_energy_J_per_m2": 1.65, "work_function_eV": [3.57, 4.18], "mean_tensile_surface_stress_averaged_over_directions_N_per_m": 2.9, "outer_atoms_move_out_from_slab_middle_A": [{"Mn": 0.01}, {"Ni": -0.27}], "moment_within_spheres_of_topmost_atoms_μB": [{"Mn": 4.07, "Ni": 0.42}, {"Mn": 3.54, "Ni": 0.31}], "their_moment_within_spheres_in_the_crystal_μB": [{"Mn": 3.68, "Ni": 0.31}, {"Mn": 3.68, "Ni": 0.31}]}, "ground_state": {"method": "r²SCAN", "program": "dft", "energy_above_hull_meV_per_atom": 24, "magnetic_order": "ferromagnetic"}, "notes_on_the_results": {"notes": ["Another cut of this face gives 1.76 J/m²."]}, "run_times": {"this_property": ["The learned potential PET-OMat, first guess at the structure, which DFT may not use (4 atoms): 9 s on 4 vCPUs (Intel Xeon).", "The learned potential PET-OMat, screening and relaxations of candidate slabs, 3 runs (at most 96 atoms): from 23 s (1 face) to 60 s (7 faces) on 16 vCPUs, summing to 1.9 min.", "r²SCAN relaxation in a fixed cell, 5 runs (spin-polarised, cell with vacuum): from 22 s (16 atoms, 81 k-points, 4 steps) to 1.7 min (32 atoms, 54 k-points, 5 steps) on 16 vCPUs (AMD EPYC), summing to 4.5 min.", "r²SCAN single point, 7 runs (spin-polarised): from 34 s (16 atoms, 196 k-points, cell with vacuum) to 1.8 min (32 atoms, 98 k-points, cell with vacuum) on 16 vCPUs (AMD EPYC), summing to 7.9 min.", "r²SCAN single point, 3 runs (4 atoms, spin-polarised): from 67 s (4,508 k-points) to 2.1 min (4,480 k-points) on 4 vCPUs (AMD EPYC), summing to 4.3 min.", "Together these used 4.1 vCPU-hours.", "These runs were for 5 cuts of its faces together."]}}